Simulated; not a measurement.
{"formula": "YbZn2", "space_group": "Imma", "property": "Bader charges", "method": {"name": "r²SCAN, with Bader's analysis of the density", "program": "our DFT code", "known_error": "In our tests on over 100 crystals, our DFT code's and VASP's mean charges of an element differed by 0.01 e in the median, and by about 0.3 e at most, in perchlorates, where our DFT code's match a calculation with all the electrons."}, "notes": ["A Bader charge is not an oxidation state: in a salt it's usually smaller, and in an alloy it also counts how the atoms share the space.", "Our own script averages the atoms' charges, and gives any maximum of the density on a bond between two like atoms of a non-metal or metalloid to those atoms.", "Electrons between the atoms, as in an electride, count as an atom's unless the density has a maximum there.", "The values leave out spin–orbit coupling.", "The remaining notes are on the crystal's structure and ground state.", "r²SCAN binds trivalent Yb too weakly, by about 0.6 eV for each Yb atom beyond its usual error, and divalent YbCl₂ by 0.4, in our tests against measurement. It also puts Yb's filled 4f levels too high, which narrows the gap of a compound of divalent Yb or closes it."], "caution": "The crystal's structure or ground state is in some doubt; see the notes after the results.", "values": {"mean_charges_e": {"Yb": 1.33, "Zn": -0.66}, "mean_basin_volumes_Å3": {"Yb": 17.4, "Zn": 20.7}}, "structure": {"cell": {"a": 4.456, "b": 7.132, "c": 7.4}, "sites": [["Yb", "4e", 0, 0.25, 0.0463], ["Zn", "8h", 0, 0.0558, 0.6646]], "relaxed_in": "r²SCAN", "starting_structure": "a measured one from the Crystallography Open Database"}, "ground_state": {"method": "r²SCAN", "program": "our DFT code", "energy_above_hull_meV_per_atom": 0, "magnetic_order": "none"}, "notes_on_the_results": {"notes": ["The remaining notes are on the crystal's structure and ground state.", "Its volume ends 7% smaller than in the measured structure from which it began, which is beyond the usual error.", "Learned potentials relaxed some other structures of this formula and put them higher, and DFT didn't calculate them, so one may still be lower.", "Spin–orbit coupling takes the ground state's density of states at the Fermi level from 0.85 to 1.41 per eV per atom. So large a change may come from a sharp peak, and is then unreliable."]}, "run_times": {"this_property": ["Our DFT code, r²SCAN single point with Bader charges (6 atoms, 768 k-points): 30 s on 4 vCPUs (AMD EPYC)."]}}